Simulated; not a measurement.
{"formula": "Li3Sr2Br7", "space_group": "Cmc2_1", "property": "relaxed structure and formation energy", "method": {"name": "r²SCAN+rVV10", "program": "dft"}, "notes": ["A learned potential took the relaxation's first steps, and DFT finished it. No distortion of lower symmetry was looked for, except any that an order of spins or orbitals brings, so the crystal may be unstable against one.", "The hull is built from a list of measured and predicted phases of these elements, in the same method. Most of those were relaxed by a learned potential and then loosely by DFT, which in a few left the potential's cell as it was.", "A label such as Li1 counts that element's sites, in the structure's order.", "The formation energy is relative to bcc Li, fcc Sr (ferromagnetic in r²SCAN+rVV10, unlike the real metal; the moments lower that metal by about 8 meV per Sr atom) and solid Br₂.", "Our list of phases has no other structure of this formula, so none was compared.", "The gap of a halide in r²SCAN+rVV10 is typically 25 to 35% too narrow, by our tests."], "structure": {"cell": {"a": 26.584, "b": 7.33, "c": 7.273}, "sites": [["Li", "4a", 0, 0.2272, 0], ["Li", "8b", 0.2155, 0.3045, 0.026], ["Sr", "8b", 0.105, 0.2388, 0.5085], ["Br", "4a", 0, 0.0984, 0.6586], ["Br", "8b", 0.0694, 0.3989, 0.1553], ["Br", "8b", 0.1492, 0.1117, 0.8619], ["Br", "8b", 0.2096, 0.3747, 0.3831]], "relaxed_in": "r²SCAN+rVV10", "before_relaxation": {"source": "a calculated one from the Alexandria database", "space_group": "Cmc2_1", "cell": {"a": 27.067, "b": 7.464, "c": 7.373}, "sites": [["Li", "4a", 0, 0.2214, 0], ["Li", "8b", 0.215, 0.3044, 0.0146], ["Sr", "8b", 0.1057, 0.2424, 0.5046], ["Br", "4a", 0, 0.1031, 0.6498], ["Br", "8b", 0.0693, 0.3978, 0.1517], ["Br", "8b", 0.1483, 0.1097, 0.8573], ["Br", "8b", 0.2098, 0.3744, 0.3752]]}}, "values": {"formation_energy_eV_per_atom": -2.01, "energy_above_hull_meV_per_atom": 75, "cohesive_energy_eV_per_atom": 3.6, "band_gap_eV": 4.58, "gap_is_direct": true, "least_direct_gap_eV": 4.58, "density_g_per_cm3": 3.54, "volume_Å3_per_atom": 29.53, "magnetic_order": "none", "dimensions_of_bonding": 3, "is_polar": true, "nearest_neighbours_Å": {"Li–Br": 2.5, "Sr–Br": 2.98}, "neighbours": {"Li1 and Li2": "4 Br at 2.50 to 2.66 Å [LiBr₄, with angles of 94 to 127°]", "Sr": "6 Br at 2.98 to 3.17 Å [SrBr₆ octahedron, angles 80 to 101°]", "Br1": "2 Li at 2.65 and 2.66 Å (137° apart) and 2 Sr at 3.17 Å", "Br2 and Br3": "1 Li at 2.50 to 2.56 Å and 2 Sr at 2.98 to 3.02 Å", "Br4": "3 Li (1 at 2.58, 1 at 2.60 and 1 at 2.65 Å) and 1 Sr at 3.09 Å"}, "lowest_mixture_of_other_formulas": [{"formula": "LiSrBr3", "space_group": "Pnma", "share_of_atoms": 0.833, "formation_energy_eV_per_atom": -2.155, "structure_is_from": "our own calculations"}, {"formula": "LiBr", "space_group": "Fm-3m", "share_of_atoms": 0.167, "formation_energy_eV_per_atom": -1.736, "structure_is_from": "the Materials Project"}], "energy_above_that_mixture_meV_per_atom": 75}, "notes_on_the_results": {"notes": ["Through its 4 Br, Li1 shares corners with 2 Li (Li–Br–Li 137°) and 8 Sr. Through its 4 Br, Li2 shares corners with 6 Li (Li–Br–Li 104 to 125°) and 5 Sr. Through its 6 Br, Sr shares corners with 9 Li and 5 Sr (Sr–Br–Sr 115 to 124°).", "No moments survive from a start with parallel spins.", "The band gap is direct, at Γ."], "on_the_method": {"known_error": "On compounds with a large volume per atom in our tests, it missed measured formation enthalpies by 0.06 eV per atom and volumes by 1.7% on average. Its competing phases and elements may have used any of our builds. Put on one zero, their energies agreed within 0.13 meV per atom in nine of ten, but about one magnetic run in fifty ended in another state."}}, "run_times": {"relaxation_and_ground_state": ["The learned potential PET-MAD, first guess at the structure, which DFT may not use (24 atoms): 11 s on 4 vCPUs (AMD EPYC).", "r²SCAN+rVV10 single point, 2 runs (24 atoms): 15 s (15 k-points, spin-polarised) and 15 s (75 k-points) on 16 vCPUs (Intel Xeon).", "r²SCAN+rVV10 relaxation (24 atoms, 15 k-points, 4 steps): 15 s on 16 vCPUs (Intel Xeon).", "r²SCAN+rVV10 single point with band energies, 2 runs (24 atoms, 24 k-points): 11 s (bands at 4 k-points) and 24 s (bands at 33 k-points) on 16 vCPUs (Intel Xeon).", "Together these used 22 vCPU-minutes."]}}